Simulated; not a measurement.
{"material": "TiSb on GaN(000-1)", "family": "contacts to nitride semiconductors", "design": {"semiconductor": "GaN", "face": "(000-1)", "contact": "TiSb"}, "name": "TiSb on GaN(000-1)", "semiconductor": "GaN", "semiconductor_face": "(000-1)", "contact": "TiSb", "contact_structure": "relaxed from COD 1531830", "contact_space_group": "P6_3/mmc", "spin": "none, so any magnetic order is left out", "terminating_element": null, "segregated_element": null, "method": "Periodic cells of alternating semiconductor and contact, each with two interfaces and its own orientation of the contact, which takes the strain. The learned potential PET-MAD chose each cell's endings and arrangement. Our DFT code then relaxed all but the semiconductor's middle in r²SCAN (PAW, 480 eV). A barrier joins r²SCAN's Fermi level to the bulk's HSE06 band edges through the electrostatic potential in that middle, with spin–orbit coupling in the valence edge. It is the named face's, and the interface energy is the mean of that face's and the opposite one's. The interface energy is against the bulk semiconductor and the strained contact, whose strain energy is the learned potential's, at the chemical potentials given, which are in the middle of any range that is left free, and against the pure element for any added atoms. That with no reservoir has each cell at the potentials that favour it least, of those that the two crystals allow. A relaxation has settled once its forces are under 0.12 eV/Å and the next step promises under 0.03 eV, or once they are under 0.35 eV/Å and two steps have gained under 0.03 eV.", "check_against_measurements": {"summary": "This method failed its comparison with measurements on such contacts. Against published electron barriers of 13 contacts on GaN and AlN, it was 1.16 eV off (root mean square), though studies of n-type and p-type layers differ by more than that among themselves. Within one study, the difference between two contacts was 1.00 eV off, which is worse than the 0.42 eV of predicting none. AlGaN₂, BN, most compounds and interface energies are unchecked. That comparison came before the search was made to favour stoichiometric faces, and a rerun of most of its cases was still worse than predicting none. The calculated gaps of GaN and AlN are 3.15 and 5.61 eV, against a measured 3.43 (Liu et al., MRS Proceedings) and 6.02 (Physical Review B 82, 075208, 2010). So these values are this method's, and aren't known to be a real contact's.", "properties": {}}, "notes": ["with one cell, the barrier is that of the arrangement found, and another search could give a different one", "on this polar face the barrier is rough, as the potential's slope in the semiconductor's middle is followed in a straight line to the face", "every interface is clean and at 0 K; the search lets the outer 3 to 4 Å of each crystal mix, which for a reactive metal can take up most or all of the contact, as that may be only 11 Å thick", "the search is short and can miss the lowest arrangement, and the barriers have no image lowering or band bending", "the k-mesh is shifted to leave out the zone's centre, so states at a band's very edge aren't sampled; a negative barrier means that the Fermi level lies in the band, and its size is rough", "VASP supplied the band edges' small steps from the k-mesh to the true extrema, and the spin–orbit shift", "in choosing the cells, any more or less N than a stoichiometric face has was priced at whichever end of the semiconductor's range of chemical potentials favours it least", "the search could add or remove outer atoms, so the element that meets the contact needn't be the one that usually ends this face"], "caution": "Some of these results are doubtful; see the notes after them.", "electron_barrier_eV": 0.17, "hole_barrier_eV": 2.98, "hse06_band_gap_eV": 3.15, "interface_energy_J_per_m2": 0.4, "interface_energy_with_no_reservoir_J_per_m2": 1.27, "values_are": "means over the cells", "cells_without_a_result": 0, "barrier_standard_error_eV": 0.27, "barrier_standard_error_is": "from the 0.27 eV by which such a contact's cells usually scatter", "chemical_potentials_against_the_elements_eV": {"Ga": -0.65, "N": -0.65, "Ti": -0.58, "Sb": -0.58}, "cells": [{"contact_face": "(0001)", "contact_strains_percent": [4.0, 4.0], "area_angstrom2": 61.6, "formula": "Ga56N61Sb20Ti26", "electron_barrier_eV": 0.17, "hole_barrier_eV": 2.98, "interface_energy_J_per_m2": 0.4, "rough_electron_barrier_at_the_opposite_face_eV": 0.51, "depth_of_the_deepest_atom_whose_bonding_differs_from_the_bulks_angstrom": 5.2, "k_mesh": [4, 4, 1], "largest_force_eV_per_angstrom": 0.074, "relaxation_settled": true, "thickest_mixed_layer_angstrom": 0.6, "contact_atoms": 46, "contact_atoms_over_3.6_angstrom_from_the_semiconductors": 29, "structure_from_the_learned_potential": {"lattice_angstrom": [[6.377, 5.523, 0.0], [-7.971, 2.761, 0.0], [0.545, 2.193, 38.46]], "species": ["Ti", "Ti", "Ti", "Ti", "Sb", "Sb", "Sb", "Sb", "Ti", "Ti", "Ti", "Ti", "Ti", "Ga", "N", "N", "N", "N", "N", "N", "Ga", "Ga", "Ga", "Ga", "Ga", "Ga", "Ga", "N", "N", "N", "N", "N", "N", "Ga", "Ga", "Ga", "Ga", "Ga", "Ga", "Ga", "N", "N", "N", "N", "N", "N", "N", "Ga", "Ga", "Ga", "Ga", "Ga", "Ga", "Ga", "N", "N", "N", "N", "N", "N", "N", "Ga", "Ga", "Ga", "Ga", "Ga", "Ga", "Ga", "N", "N", "N", "N", "N", "N", "N", "Ga", "Ga", "Ga", "Ga", "Ga", "Ga", "Ga", "N", "N", "N", "N", "N", "N", "N", "Ga", "Ga", "Ga", "Ga", "Ga", "Ga", "Ga", "N", "N", "N", "N", "N", "N", "N", "Ga", "Ga", "Ga", "Ga", "Ga", "Ga", "Ga", "N", "N", "N", "N", "N", "N", "N", "Ga", "Ga", "Ga", "Ga", "Ga", "Ga", "Ti", "N", "N", "N", "N", "N", "N", "N", "Ti", "Ti", "Ti", "Ti", "Sb", "Sb", "Sb", "Sb", "Ti", "Ti", "Ti", "Ti", "Sb", "Sb", "Sb", "Sb", "Ti", "Ti", "Ti", "Ti", "Sb", "Sb", "Sb", "Sb", "Ti", "Ti", "Ti", "Ti", "Sb", "Sb", "Sb", "Sb"], "cartesian_positions_angstrom": [[0.527, 1.846, -14.25], [3.416, 4.256, -14.19], [-0.599, 5.669, -14.206], [-3.947, 3.299, -14.2], [1.838, 6.265, -13.03], [-1.461, 3.283, -12.967], [-1.962, 7.777, -13.002], [2.654, 2.233, -12.45], [0.146, 1.705, -10.892], [-0.017, 7.24, -10.827], [-3.134, 1.898, -10.794], [1.862, 4.502, -10.701], [-1.461, 4.461, -10.562], [4.643, 4.541, -10.668], [-1.548, 1.005, -10.081], [0.223, 3.567, -10.006], [-6.576, 3.387, -10.002], [-1.566, 6.331, -10.031], [1.67, 6.394, -10.006], [-2.976, 3.554, -9.956], [3.242, 3.769, -8.34], [-6.368, 3.697, -8.074], [-1.557, 0.952, -8.086], [-3.16, 3.691, -8.039], [1.622, 6.446, -8.042], [-1.568, 6.419, -8.05], [0.183, 3.581, -7.975], [-3.221, 5.547, -7.491], [-4.773, 2.786, -7.454], [0.044, 5.476, -7.45], [3.228, 5.553, -7.448], [0.01, -0.014, -7.45], [-1.532, 2.779, -7.436], [-4.777, 2.766, -5.487], [-3.204, 5.533, -5.518], [-1.588, 2.758, -5.482], [0.007, 5.522, -5.484], [-0.003, -0.004, -5.491], [1.588, 2.754, -5.553], [3.198, 5.52, -5.502], [-6.378, 3.688, -4.889], [3.169, 3.673, -4.896], [-3.184, 3.69, -4.885], [-1.598, 6.435, -4.885], [-1.591, 0.916, -4.868], [0.012, 3.676, -4.88], [1.601, 6.447, -4.879], [-6.377, 3.682, -2.917], [3.188, 3.682, -2.917], [-3.188, 3.682, -2.917], [-1.594, 6.443, -2.917], [-1.594, 0.92, -2.917], [0.0, 3.682, -2.917], [1.594, 6.443, -2.917], [-4.783, 2.761, -2.277], [-3.188, 5.522, -2.277], [-1.594, 2.761, -2.277], [0.0, 5.522, -2.277], [0.0, 0.0, -2.277], [1.594, 2.761, -2.277], [3.188, 5.522, -2.277], [-4.783, 2.761, -0.32], [-3.188, 5.522, -0.32], [-1.594, 2.761, -0.32], [0.0, 5.522, -0.32], [0.0, 0.0, -0.32], [1.594, 2.761, -0.32], [3.188, 5.522, -0.32], [-6.377, 3.682, 0.32], [3.188, 3.682, 0.32], [-3.188, 3.682, 0.32], [-1.594, 6.443, 0.32], [-1.594, 0.92, 0.32], [0.0, 3.682, 0.32], [1.594, 6.443, 0.32], [-6.377, 3.682, 2.277], [3.188, 3.682, 2.277], [-3.188, 3.682, 2.277], [-1.594, 6.443, 2.277], [-1.594, 0.92, 2.277], [0.0, 3.682, 2.277], [1.594, 6.443, 2.277], [-4.783, 2.761, 2.917], [-3.188, 5.522, 2.917], [-1.594, 2.761, 2.917], [0.0, 5.522, 2.917], [0.0, 0.0, 2.917], [1.594, 2.761, 2.917], [3.188, 5.522, 2.917], [-4.774, 2.769, 4.853], [-3.183, 5.525, 4.857], [-1.598, 2.765, 4.858], [-0.005, 5.529, 4.854], [-0.006, 0.004, 4.854], [1.594, 2.762, 4.855], [3.195, 5.522, 4.853], [-6.377, 3.675, 5.503], [3.193, 3.68, 5.517], [-3.186, 3.692, 5.537], [-1.598, 6.452, 5.533], [-1.599, 0.925, 5.531], [-0.004, 3.686, 5.508], [1.598, 6.445, 5.496], [1.599, 6.442, 7.409], [-6.381, 3.656, 7.422], [3.196, 3.665, 7.44], [-0.017, 3.682, 7.431], [-1.6, 0.942, 7.468], [-3.169, 3.702, 7.475], [-1.6, 6.483, 7.466], [1.587, 2.735, 8.044], [0.009, 5.542, 8.073], [-4.771, 2.743, 8.09], [3.164, 5.503, 8.106], [-1.592, 2.773, 8.142], [-0.006, 0.038, 8.145], [-3.176, 5.553, 8.195], [1.532, 2.678, 9.93], [-4.692, 2.787, 9.992], [-0.036, 5.543, 9.972], [3.137, 5.424, 9.999], [-1.584, 2.814, 10.104], [-0.054, 0.084, 10.096], [-3.131, 5.59, 10.205], [0.041, 3.718, 10.642], [-3.185, 3.77, 10.645], [3.078, 3.572, 10.746], [-1.712, 0.927, 10.704], [-1.475, 6.568, 10.758], [-6.284, 3.626, 10.79], [1.615, 6.424, 10.916], [0.165, 7.415, 12.157], [1.133, 4.315, 12.242], [-2.822, 1.096, 12.378], [-5.324, 4.826, 12.418], [0.014, 1.679, 13.525], [-0.793, 5.613, 13.937], [3.26, 4.402, 14.003], [-4.134, 2.873, 13.934], [-6.558, 2.626, 15.242], [-2.17, 1.288, 15.272], [-3.222, 5.143, 15.284], [0.777, 3.708, 15.306], [-1.568, 3.438, 16.932], [-5.602, 4.764, 16.869], [1.595, 6.198, 16.605], [-2.422, 7.548, 16.753], [-3.226, 5.37, 18.271], [0.923, 4.036, 18.27], [-6.359, 2.361, 18.259], [-2.499, 0.992, 18.256], [-0.805, 5.717, 19.805], [3.192, 4.356, 19.936], [-3.984, 2.954, 19.694], [0.001, 1.59, 19.605], [-3.151, 5.099, 21.274], [0.662, 3.772, 21.26], [-6.392, 2.589, 21.253], [-2.279, 1.301, 21.251], [-1.59, 3.429, 22.919], [-5.611, 4.789, 22.734], [1.637, 6.198, 22.587], [-2.423, 7.548, 22.637]]}, "structure_relaxed_in_r2scan": {"lattice_angstrom": [[6.377, 5.523, 0.0], [-7.971, 2.761, 0.0], [0.558, 2.137, 38.557]], "species": ["Ti", "Ti", "Ti", "Ti", "Sb", "Sb", "Sb", "Sb", "Ti", "Ti", "Ti", "Ti", "Ti", "Ga", "N", "N", "N", "N", "N", "N", "Ga", "Ga", "Ga", "Ga", "Ga", "Ga", "Ga", "N", "N", "N", "N", "N", "N", "Ga", "Ga", "Ga", "Ga", "Ga", "Ga", "Ga", "N", "N", "N", "N", "N", "N", "N", "Ga", "Ga", "Ga", "Ga", "Ga", "Ga", "Ga", "N", "N", "N", "N", "N", "N", "N", "Ga", "Ga", "Ga", "Ga", "Ga", "Ga", "Ga", "N", "N", "N", "N", "N", "N", "N", "Ga", "Ga", "Ga", "Ga", "Ga", "Ga", "Ga", "N", "N", "N", "N", "N", "N", "N", "Ga", "Ga", "Ga", "Ga", "Ga", "Ga", "Ga", "N", "N", "N", "N", "N", "N", "N", "Ga", "Ga", "Ga", "Ga", "Ga", "Ga", "Ga", "N", "N", "N", "N", "N", "N", "N", "Ga", "Ga", "Ga", "Ga", "Ga", "Ga", "Ti", "N", "N", "N", "N", "N", "N", "N", "Ti", "Ti", "Ti", "Ti", "Sb", "Sb", "Sb", "Sb", "Ti", "Ti", "Ti", "Ti", "Sb", "Sb", "Sb", "Sb", "Ti", "Ti", "Ti", "Ti", "Sb", "Sb", "Sb", "Sb", "Ti", "Ti", "Ti", "Ti", "Sb", "Sb", "Sb", "Sb"], "cartesian_positions_angstrom": [[0.541, 1.755, -14.312], [3.499, 4.323, -14.269], [-0.505, 5.679, -14.197], [-3.912, 3.306, -14.227], [1.918, 6.291, -13.04], [-1.403, 3.252, -13.007], [-1.924, 7.743, -12.988], [2.662, 2.313, -12.534], [0.206, 1.682, -10.916], [0.043, 7.165, -10.862], [-3.063, 1.891, -10.803], [1.877, 4.503, -10.711], [-1.38, 4.448, -10.614], [4.706, 4.571, -10.702], [-1.487, 1.003, -10.067], [0.249, 3.517, -10.004], [-6.506, 3.355, -10.043], [-1.512, 6.312, -10.024], [1.747, 6.419, -9.99], [-2.884, 3.537, -9.96], [3.254, 3.812, -8.404], [-6.371, 3.586, -8.157], [-1.532, 0.966, -8.104], [-3.135, 3.693, -8.077], [1.653, 6.444, -8.064], [-1.552, 6.39, -8.082], [0.226, 3.565, -8.006], [-3.222, 5.55, -7.501], [-4.754, 2.796, -7.45], [0.072, 5.475, -7.439], [3.265, 5.568, -7.439], [0.017, -0.041, -7.447], [-1.511, 2.781, -7.42], [-4.774, 2.77, -5.5], [-3.208, 5.534, -5.543], [-1.587, 2.759, -5.494], [0.01, 5.521, -5.497], [-0.002, -0.01, -5.506], [1.562, 2.754, -5.557], [3.208, 5.524, -5.516], [-6.38, 3.684, -4.878], [3.162, 3.673, -4.894], [-3.184, 3.694, -4.871], [-1.6, 6.434, -4.872], [-1.582, 0.917, -4.85], [-0.001, 3.685, -4.852], [1.605, 6.449, -4.865], [-6.377, 3.682, -2.917], [3.188, 3.682, -2.917], [-3.188, 3.682, -2.917], [-1.594, 6.443, -2.917], [-1.594, 0.92, -2.917], [0.0, 3.682, -2.917], [1.594, 6.443, -2.917], [-4.783, 2.761, -2.277], [-3.188, 5.522, -2.277], [-1.594, 2.761, -2.277], [0.0, 5.522, -2.277], [0.0, 0.0, -2.277], [1.594, 2.761, -2.277], [3.188, 5.522, -2.277], [-4.783, 2.761, -0.32], [-3.188, 5.522, -0.32], [-1.594, 2.761, -0.32], [0.0, 5.522, -0.32], [0.0, 0.0, -0.32], [1.594, 2.761, -0.32], [3.188, 5.522, -0.32], [-6.377, 3.682, 0.32], [3.188, 3.682, 0.32], [-3.188, 3.682, 0.32], [-1.594, 6.443, 0.32], [-1.594, 0.92, 0.32], [0.0, 3.682, 0.32], [1.594, 6.443, 0.32], [-6.377, 3.682, 2.277], [3.188, 3.682, 2.277], [-3.188, 3.682, 2.277], [-1.594, 6.443, 2.277], [-1.594, 0.92, 2.277], [0.0, 3.682, 2.277], [1.594, 6.443, 2.277], [-4.783, 2.761, 2.917], [-3.188, 5.522, 2.917], [-1.594, 2.761, 2.917], [0.0, 5.522, 2.917], [0.0, 0.0, 2.917], [1.594, 2.761, 2.917], [3.188, 5.522, 2.917], [-4.776, 2.764, 4.866], [-3.184, 5.524, 4.869], [-1.598, 2.761, 4.872], [-0.007, 5.526, 4.868], [-0.009, 0.001, 4.868], [1.591, 2.761, 4.868], [3.194, 5.52, 4.866], [-6.378, 3.674, 5.489], [3.191, 3.678, 5.506], [-3.185, 3.689, 5.52], [-1.599, 6.451, 5.524], [-1.6, 0.923, 5.525], [-0.004, 3.685, 5.502], [1.598, 6.441, 5.487], [1.597, 6.435, 7.424], [-6.385, 3.656, 7.431], [3.192, 3.664, 7.452], [-0.014, 3.685, 7.453], [-1.601, 0.938, 7.489], [-3.168, 3.701, 7.482], [-1.602, 6.477, 7.486], [1.586, 2.734, 8.033], [0.007, 5.541, 8.069], [-4.772, 2.746, 8.058], [3.166, 5.501, 8.098], [-1.59, 2.772, 8.13], [-0.005, 0.035, 8.133], [-3.185, 5.544, 8.156], [1.533, 2.664, 9.947], [-4.689, 2.759, 9.982], [-0.032, 5.554, 10.012], [3.142, 5.431, 10.03], [-1.573, 2.812, 10.129], [-0.045, 0.067, 10.127], [-3.155, 5.583, 10.197], [0.059, 3.725, 10.626], [-3.184, 3.767, 10.608], [3.079, 3.557, 10.714], [-1.7, 0.93, 10.701], [-1.537, 6.531, 10.687], [-6.278, 3.619, 10.749], [1.612, 6.443, 10.837], [0.303, 7.489, 12.258], [1.204, 4.281, 12.253], [-2.798, 1.071, 12.442], [-5.353, 4.724, 12.431], [0.055, 1.617, 13.599], [-0.694, 5.588, 13.943], [3.365, 4.319, 13.946], [-4.02, 2.867, 14.001], [-6.471, 2.518, 15.282], [-2.149, 1.117, 15.302], [-3.11, 5.186, 15.325], [0.899, 3.737, 15.318], [-1.501, 3.39, 16.857], [-5.499, 4.73, 16.848], [1.674, 6.14, 16.76], [-2.332, 7.483, 16.858], [-3.13, 5.202, 18.304], [0.896, 3.829, 18.301], [-6.296, 2.433, 18.298], [-2.321, 1.071, 18.308], [-0.728, 5.665, 19.799], [3.263, 4.292, 19.827], [-3.915, 2.904, 19.795], [0.08, 1.516, 19.79], [-3.107, 5.184, 21.331], [0.843, 3.816, 21.306], [-6.305, 2.433, 21.311], [-2.291, 1.101, 21.308], [-1.516, 3.389, 22.863], [-5.526, 4.707, 22.744], [1.689, 6.14, 22.713], [-2.309, 7.51, 22.75]]}}], "notes_on_the_results": {"notes": ["in cell 1 one or more of the contact's atoms have at least four N neighbours, as in their nitride, which the mixed layer's thickness can miss; the barrier is that of this reacted interface", "in cell 1 the two interfaces together hold much more N than the semiconductor's formula gives, as the search could add and remove atoms; a real contact with less N to draw on could have another barrier", "at electron barriers under 0.29 eV the Fermi level is inside r²SCAN's own conduction band, whose electrons may hold the barrier up", "the search could add or remove atoms at the chemical potentials given, as if from a reservoir, and the interface energy includes what that gained; had the two crystals been their only source, with pure elements left over, the same cells would give 1.27 J/m², or less if those elements reacted in turn"]}, "run_times": ["structure search with the learned potential PET-MAD (163 atoms): 809 s on 16 vCPUs (Intel Xeon).", "r²SCAN relaxation in our DFT code (163 atoms): 436 s on 16 vCPUs (Intel Xeon).", "r²SCAN single point in our DFT code (163 atoms): 3,191 s on 16 vCPUs (Intel Xeon)."]}